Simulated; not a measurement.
{"material": "amorphous HfAl₂O₅", "defect": "Rh in place of Al", "method": "These results are calculated by density functional theory, in the hybrid HSE06 unless a key names another functional. The film is modelled by 6 periodic cells, with no surface, which were chosen from 8 for a low energy and a wide gap. First the learned potential PET-MAD-S 1.6 quenched them from the melt at about 70 K/ps, with springs to keep hot anions from pairing. r²SCAN then aged each by keeping whichever of over 100 local disturbances lowered it, and r²SCAN+rVV10 relaxed it to zero stress. Plain r²SCAN then relaxed its atoms once more. Each site is a random Al atom of a cell. The film only relaxes about the defect, and isn't melted or annealed with it, so an impurity that was there during growth may be bonded otherwise. Our plane-wave PAW DFT code relaxed each charge at fixed volume and spin, first in r²SCAN (500 eV) from distorted starts and from the neighbouring charges' structures, and then in HSE06 (450 eV) from the best of those, at the k-point (¼, ¼, ¼), with Γ too for the band edges. Spin–orbit coupling and zero-point motion are left out. Charged cells have Kumagai and Oba's correction, and vertical levels that of Gake et al., both in our own code, with the film's dielectric constants from perturbation theory in r²SCAN, at Γ in one to three of its cells.", "known_error": "In our tests, mostly on vacancies, H and main-group guests in oxides and nitrides, a site's thermodynamic level in HSE06 moved by 0.05 eV in VASP at the same structures (root mean square), by 0.2 in a cell four times as large, and by 0.2 with 60% more starts, which moved a mean of six sites by 0.1. Most hardly moved, and a few by 1 eV or more. Those starts moved HSE06's vertical levels by 0.4 eV, and formation energies in both HSE06 and r²SCAN by 0.2, apart from two sites in Si₃N₄. Where we compared them, HSE06's gaps of such cells lay from about 1.5 eV under measured ones (SiO₂ and AlN) to about 1 over (Nb₂O₅), so whether a level near an edge is in a real film's gap isn't settled.", "check_against_measurements": "In HSE06, eleven vertical levels in amorphous oxides were 0.9 eV from measured absorption, photoemission and detrapping energies (root mean square), which misses our bar of 0.6, though an absorption also has the attraction that these leave out. The error in a change was 1.2 eV, against 2.1 for predicting none. HSE06's thermodynamic levels in two silicate glasses failed against redox potentials in melts: under 80% of pairs were in order, and changes were worse than predicting none. A melt compensates each charge and these cells don't, and the errors follow the defect's charge, by about 1 eV for each unit.", "definitions": "A level is the Fermi level at which two relaxed charges are equal in energy, whatever barrier lies between them. A vertical level keeps the atoms of its first charge, and has no attraction between electron and hole. Each method's edges are its own highest filled and lowest empty levels of the same cell with nothing added. They can be tail states, and they and the film's own traps can lie on the miscoordinated atoms that a fast quench leaves. U is the level at which a charge gains an electron less that at which it loses one. It is given only at sites where every carrier is on or beside the defect, and the spin on the Rh changes in both steps with no bond between anions made or broken, so its mean needn't be the difference of the mean levels. A carrier counts as spread if under about half of it lies in a sphere of 15 atoms' volume. So small a cell can't hold a shallow, hydrogen-like state. A state with no unpaired electron is spin-restricted. Each method has its own state of each charge, which is the lowest that it found, except that one with a spread carrier has to be 0.7 eV lower to count, and one with a carrier trapped elsewhere 0.5 eV. Charges that weren't tried can be lower, as the film itself can trap further carriers. A bond is any contact within 0.45 Å of the covalent radii's sum that no third atom bridges at over 80°. Formation energies have the Fermi level at the method's own valence edge, and exchange atoms with fcc Rh and fcc Al. They leave out what the glass itself gained, where undoing the defect shows a gain. If the Rh held all the change, its formal valence would be the charge plus 3. An atom's spin or share is that in its Voronoi cell.", "charges_tried": ["+1", "0", "−1", "−2"], "site": "3 of 6", "place_angstrom": [0.82, 0.79, 4.53], "bonds_of_the_Al_that_was_there_in_r2scan": "O at 1.76, O at 1.84, O at 1.85, O at 1.89, O at 1.94 Å", "the_host_cells_atoms_by_number_of_bonds_in_r2scan": {"Al": {"4": 9, "5": 15, "6": 4}, "Hf": {"6": 4, "7": 8, "8": 2}, "O": {"2": 1, "3": 47, "4": 22}}, "structure_before_relaxing_made_from_the_r2scan_host": {"lattice_angstrom": [[10.481, 0.263, -0.038], [0.264, 10.59, -0.136], [-0.039, -0.135, 10.837]], "positions_angstrom": {"Al1": [2.54, 3.18, 4.39], "Al2": [7.61, 3.88, 3.61], "Al3": [4.09, 4.8, 6.17], "Al4": [2.14, 8.14, 10.09], "Al5": [4.67, 5.15, 3.28], "Al6": [9.76, 1.92, 10.57], "Al7": [1.59, 0.49, 8.94], "Al8": [3.72, 10.26, 3.5], "Al9": [9.7, 6.68, 6.04], "Al10": [6.31, 9.16, 2.06], "Al11": [3.95, 3.42, 10.56], "Al12": [9.69, 4.06, 1.84], "Al13": [10.24, 7.91, 8.89], "Al14": [7.59, 6.3, 1.47], "Al15": [4.96, 1.39, 8.42], "Al16": [0.6, 8.87, 3.81], "Al17": [2.54, 2.82, 7.79], "Al18": [7.03, 5.8, 5.54], "Al19": [2.71, 5.88, 8.88], "Al20": [3.35, 7.82, 2.44], "Al21": [9.65, 8.5, 0.91], "Al22": [8.26, 8.24, 3.76], "Al23": [1.1, 8.61, 6.72], "Al24": [1.73, 5.48, 1.15], "Al25": [1.81, 6.0, 4.28], "Al26": [3.59, 10.35, 6.35], "Al27": [10.05, 3.88, 5.13], "Hf28": [7.59, 8.49, 7.12], "Hf29": [4.67, 6.72, 10.85], "Hf30": [1.92, 1.95, 1.38], "Hf31": [9.55, 1.03, 7.12], "Hf32": [7.17, 3.52, 10.49], "Hf33": [4.58, 7.74, 7.24], "Hf34": [7.5, 0.05, 9.79], "Hf35": [8.48, 0.85, 2.29], "Hf36": [7.74, 6.49, 9.3], "Hf37": [5.11, 1.92, 2.23], "Hf38": [4.42, 10.18, 0.06], "Hf39": [10.28, 4.29, 8.42], "Hf40": [7.05, 3.12, 7.06], "Hf41": [6.4, 0.3, 5.38], "O42": [5.92, 7.19, 5.9], "O43": [7.96, 4.56, 1.71], "O44": [9.86, 8.2, 7.03], "O45": [2.31, 8.97, 3.36], "O46": [3.54, 5.99, 7.27], "O47": [9.78, 6.16, 9.02], "O48": [5.51, 3.45, 0.78], "O49": [1.46, 7.47, 8.39], "O50": [1.8, 4.37, 8.51], "O51": [10.19, 2.38, 1.48], "O52": [0.83, 7.2, 5.14], "O53": [5.82, 8.59, 0.39], "O54": [3.98, 3.45, 3.28], "O55": [5.61, 10.54, 9.31], "O56": [8.08, 6.46, 7.06], "O57": [5.83, 0.27, 1.38], "O58": [9.23, 0.88, 9.25], "O59": [10.29, 5.06, 6.48], "O60": [0.83, 10.07, 7.77], "O61": [8.57, 6.69, 4.64], "O62": [2.51, 3.87, 0.84], "O63": [0.13, 5.12, 1.5], "O64": [9.0, 2.91, 7.6], "O65": [8.76, 10.03, 0.68], "O66": [7.3, 4.57, 8.74], "O67": [1.02, 1.2, 10.51], "O68": [7.99, 1.82, 0.42], "O69": [9.35, 3.62, 10.21], "O70": [10.23, 0.31, 3.19], "O71": [5.78, 4.56, 6.37], "O72": [2.15, 6.3, 10.61], "O73": [7.14, 7.6, 2.54], "O74": [0.38, 8.28, 10.57], "O75": [5.58, 1.7, 6.75], "O76": [7.02, 2.29, 3.01], "O77": [7.91, 10.47, 7.52], "O78": [7.94, 1.5, 5.73], "O79": [4.77, 8.89, 3.0], "O80": [2.9, 8.75, 6.54], "O81": [3.98, 2.82, 8.86], "O82": [4.47, 6.33, 1.99], "O83": [0.94, 2.09, 8.15], "O84": [2.09, 6.49, 2.61], "O85": [7.81, 9.14, 5.25], "O86": [3.59, 5.64, 4.64], "O87": [0.47, 9.8, 5.34], "O88": [3.74, 1.65, 11.16], "O89": [6.23, 7.64, 8.49], "O90": [0.09, 1.95, 5.62], "O91": [8.02, 4.15, 5.43], "O92": [2.73, 9.84, 9.73], "O93": [4.16, 5.06, 9.86], "O94": [9.83, 8.37, 2.75], "O95": [8.5, 8.55, 9.11], "O96": [3.12, 0.86, 7.83], "O97": [5.28, 9.72, 6.41], "O98": [4.96, 0.77, 4.01], "O99": [6.61, 2.11, 9.07], "O100": [3.21, 0.46, 2.07], "O101": [6.57, 5.88, 0.04], "O102": [3.09, 3.32, 6.12], "O103": [1.64, 2.03, 3.42], "O104": [3.3, 8.44, 0.77], "O105": [1.22, 4.37, 4.44], "O106": [2.6, 0.41, 5.05], "O107": [7.59, 10.04, 3.11], "O108": [8.67, 7.14, 0.4], "O109": [3.78, 7.56, 9.22], "O110": [6.33, 5.11, 3.8], "O111": [9.38, 3.67, 3.52], "Rh112": [0.82, 0.79, 4.53]}}, "gap_in_hse06_ev": 5.73, "gap_in_r2scan_ev": 4.53, "levels": [{"charges": "+1/0", "above_valence_edge_in_hse06_ev": 1.71, "below_conduction_edge_in_hse06_ev": 4.02, "above_valence_edge_in_r2scan_ev": 0.98}, {"charges": "0/−1", "above_valence_edge_in_hse06_ev": 2.98, "below_conduction_edge_in_hse06_ev": 2.75, "above_valence_edge_in_r2scan_ev": 2.21}, {"charges": "−1/−2", "above_valence_edge_in_hse06_ev": 3.62, "below_conduction_edge_in_hse06_ev": 2.11, "above_valence_edge_in_r2scan_ev": 2.85}], "vertical_levels": [{"from_charge": "+1", "to_charge": "0", "above_valence_edge_in_hse06_ev": 2.62, "below_conduction_edge_in_hse06_ev": 3.11}, {"from_charge": "0", "to_charge": "+1", "above_valence_edge_in_hse06_ev": 0.24, "below_conduction_edge_in_hse06_ev": 5.49}, {"from_charge": "0", "to_charge": "−1", "above_valence_edge_in_hse06_ev": 5.03, "below_conduction_edge_in_hse06_ev": 0.7}, {"from_charge": "−1", "to_charge": "0", "above_valence_edge_in_hse06_ev": 1.05, "below_conduction_edge_in_hse06_ev": 4.69}, {"from_charge": "−1", "to_charge": "−2", "above_valence_edge_in_hse06_ev": 5.27, "below_conduction_edge_in_hse06_ev": 0.46}, {"from_charge": "−2", "to_charge": "−1", "above_valence_edge_in_hse06_ev": 2.14, "below_conduction_edge_in_hse06_ev": 3.59}], "u_by_charge_in_hse06_ev": {"0": 1.27, "−1": 0.64}, "states_in_hse06": [{"charge": "+1", "unpaired_electrons": 1, "carriers": "on or beside the defect", "lowest_of_the_charges_tried_at_fermi_levels": "below 1.71 eV", "formation_energy_in_r2scan_ev": 6.04, "correction_included_in_hse06_ev": 0.28, "bonds_of_the_added_Rh": "O at 1.84, O at 1.95, O at 1.97, O at 1.99, O at 2.02, O at 2.23 Å", "atoms_with_most_spin": [{"atom": "Rh112", "spin": 0.58}, {"atom": "O70", "spin": 0.27, "from_the_added_atom_angstrom": 1.8, "bonds": "Rh at 1.84, Hf at 1.94 Å"}], "unpaired_electrons_tried_in_either_method": [1, 3, 5], "starts": {"HSE06": 1, "r²SCAN": 10}, "largest_force_ev_per_angstrom": 0.045, "relaxed_positions_of_atoms_that_moved_over_0.15_angstrom": {"Al1": [2.59, 2.94, 4.45], "Al16": [0.76, 8.21, 3.82], "Al25": [1.86, 5.77, 4.33], "Al27": [10.11, 3.73, 5.09], "Hf35": [8.14, 0.8, 2.23], "O45": [2.15, 9.23, 3.27], "O51": [10.33, 2.56, 1.4], "O52": [0.84, 6.93, 5.15], "O60": [0.85, 10.11, 7.62], "O63": [0.17, 5.23, 1.61], "O70": [9.78, 0.67, 3.26], "O82": [4.24, 6.29, 2.01], "O84": [1.92, 6.74, 2.8], "O87": [0.46, 9.41, 5.17], "O90": [0.09, 1.75, 5.55], "O103": [1.68, 1.88, 3.37], "O105": [1.29, 4.16, 4.4], "O107": [7.46, 9.96, 3.14], "Rh112": [0.83, 0.38, 4.32]}}, {"charge": "0", "unpaired_electrons": 0, "carriers": "on or beside the defect", "lowest_of_the_charges_tried_at_fermi_levels": "above 1.71 eV and below 2.98 eV", "formation_energy_in_r2scan_ev": 7.02, "bonds_of_the_added_Rh": "O at 1.97, O at 2.00, O at 2.01, O at 2.04, O at 2.10, O at 2.13 Å", "other_minima": [{"uncorrected_energy_over_this_in_hse06_ev": 0.72, "unpaired_electrons": 2}], "unpaired_electrons_tried_in_either_method": [0, 2, 4], "starts": {"HSE06": 2, "r²SCAN": 16}, "largest_force_ev_per_angstrom": 0.025, "relaxed_positions_of_atoms_that_moved_over_0.15_angstrom": {"Al1": [1.98, 2.48, 4.92], "Al10": [6.2, 9.08, 2.14], "Al16": [0.5, 9.36, 3.44], "Al23": [1.27, 8.35, 6.8], "Al25": [1.83, 5.89, 4.38], "Al27": [10.0, 4.09, 5.17], "Hf31": [9.66, 0.95, 7.01], "Hf34": [7.58, 0.06, 9.66], "Hf35": [8.01, 0.74, 2.08], "Hf40": [7.06, 3.26, 7.14], "O45": [2.22, 9.15, 3.31], "O51": [10.33, 2.66, 1.3], "O52": [0.98, 7.05, 5.44], "O58": [9.36, 0.83, 9.17], "O60": [1.0, 10.05, 7.54], "O63": [0.1, 5.27, 1.58], "O65": [8.54, 9.9, 0.49], "O70": [9.89, 0.32, 2.55], "O75": [5.78, 1.72, 6.71], "O77": [8.01, 10.53, 7.36], "O78": [8.3, 1.3, 5.3], "O87": [0.18, 10.16, 4.98], "O90": [0.28, 2.23, 5.73], "O102": [3.0, 3.24, 6.24], "O103": [1.35, 1.83, 3.38], "O106": [2.79, 0.67, 5.16], "O107": [7.49, 9.91, 3.13], "O111": [9.4, 3.51, 3.54], "Rh112": [-0.45, 1.3, 4.17]}}, {"charge": "−1", "unpaired_electrons": 1, "carriers": "on or beside the defect", "lowest_of_the_charges_tried_at_fermi_levels": "above 2.98 eV and below 3.62 eV", "formation_energy_in_r2scan_ev": 9.23, "correction_included_in_hse06_ev": -0.03, "bonds_of_the_added_Rh": "O at 1.99, O at 2.01, O at 2.06, O at 2.17, O at 2.45, O at 2.48 Å", "atoms_with_most_spin": [{"atom": "Rh112", "spin": 0.81}], "other_minima": [{"uncorrected_energy_over_this_in_hse06_ev": 0.18, "unpaired_electrons": 1}], "unpaired_electrons_tried_in_either_method": [1, 3], "starts": {"HSE06": 2, "r²SCAN": 16}, "largest_force_ev_per_angstrom": 0.041, "relaxed_positions_of_atoms_that_moved_over_0.15_angstrom": {"Al1": [2.01, 2.5, 4.92], "Al16": [0.54, 9.22, 3.48], "Al23": [1.1, 8.59, 6.45], "Al25": [1.85, 5.86, 4.37], "Al27": [10.03, 4.04, 5.17], "Hf35": [8.14, 0.75, 2.13], "Hf40": [7.04, 3.27, 7.17], "Hf41": [6.54, 0.27, 5.32], "O51": [10.29, 2.62, 1.35], "O52": [0.95, 6.99, 5.38], "O54": [4.1, 3.46, 3.16], "O60": [0.96, 10.08, 7.58], "O65": [8.57, 9.9, 0.52], "O70": [10.01, 0.2, 2.57], "O75": [5.79, 1.71, 6.72], "O77": [7.99, 10.51, 7.39], "O78": [8.37, 1.18, 5.32], "O87": [0.28, 9.66, 5.16], "O90": [0.32, 2.21, 5.74], "O102": [3.03, 3.24, 6.25], "O103": [1.43, 1.88, 3.35], "O105": [1.23, 4.24, 4.52], "O106": [2.8, 0.68, 5.14], "Rh112": [-0.34, 1.21, 4.15]}}, {"charge": "−2", "unpaired_electrons": 0, "carriers": "on or beside the defect", "lowest_of_the_charges_tried_at_fermi_levels": "above 3.62 eV", "formation_energy_in_r2scan_ev": 12.09, "correction_included_in_hse06_ev": 0.13, "bonds_of_the_added_Rh": "O at 2.02, O at 2.04, O at 2.06, O at 2.17 Å", "other_minima": [{"uncorrected_energy_over_this_in_hse06_ev": 0.22, "unpaired_electrons": 2}], "unpaired_electrons_tried_in_either_method": [0, 2, 4], "starts": {"HSE06": 2, "r²SCAN": 19}, "largest_force_ev_per_angstrom": 0.038, "relaxed_positions_of_atoms_that_moved_over_0.15_angstrom": {"Al1": [2.54, 2.74, 4.54], "Al16": [0.69, 9.03, 3.36], "Al23": [0.99, 8.64, 6.33], "Al26": [3.44, 10.44, 6.31], "Al27": [10.29, 3.98, 5.03], "Hf28": [7.65, 8.37, 6.97], "Hf31": [9.7, 1.27, 6.96], "Hf35": [8.57, 0.84, 2.14], "Hf41": [6.33, 0.33, 5.6], "O45": [2.44, 8.95, 3.48], "O49": [1.51, 7.35, 8.5], "O51": [10.1, 2.46, 1.38], "O52": [0.92, 7.0, 5.31], "O54": [4.03, 3.33, 3.42], "O58": [9.19, 0.87, 9.06], "O60": [0.88, 10.15, 7.45], "O61": [8.57, 6.82, 4.75], "O63": [0.15, 5.17, 1.35], "O65": [8.69, 9.99, 0.48], "O70": [10.49, 0.03, 2.31], "O72": [2.28, 6.3, 10.69], "O77": [7.5, 10.31, 7.51], "O78": [7.92, 1.52, 5.92], "O80": [2.8, 8.79, 6.41], "O85": [7.68, 9.22, 5.16], "O87": [0.1, 9.54, 4.97], "O90": [0.26, 2.11, 5.64], "O94": [9.89, 8.25, 2.63], "O97": [5.09, 9.77, 6.38], "O98": [5.14, 0.72, 3.99], "O103": [1.45, 2.19, 3.23], "O105": [1.43, 4.29, 4.49], "O106": [2.84, 0.77, 5.0], "O107": [7.81, 9.96, 2.92], "O111": [9.43, 4.02, 3.51], "Rh112": [0.16, 0.84, 4.08]}}]}